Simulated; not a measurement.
{"formula": "Sc4Ru7As6", "space_group": "Im-3m", "property": "magnetic ground state among collinear orders", "method": {"name": "r²SCAN", "program": "dft", "known_error": "On metals with no moment on V to Ni or in an f shell in our tests, it told rightly whether a magnet has a net moment or is an antiferromagnet in 4 of 7, gave moments to 7 of 18 that have no magnetic order, and made weak magnets' moments several times too large. Its competing phases and elements may have used any of our builds. Put on one zero, their energies agreed within 0.13 meV per atom in nine of ten, but about one magnetic run in fifty ended in another state."}, "notes": ["The moments are spins alone, and a site's is that within a sphere whose radius is about 0.4 of its atom's shortest bond.", "A label such as Ru2 counts that element's sites, in the structure's order.", "The polarisation is averaged over about 0.1 eV."], "caution": "Some of these results are doubtful; see the notes after them.", "structure": {"cell": {"a": 8.101}, "sites": [["Sc", "8c", 0.25, 0.25, 0.25], ["Ru", "2a", 0, 0, 0], ["Ru", "12d", 0.25, 0, 0.5], ["As", "12e", 0.3121, 0, 0]], "relaxed_in": "r²SCAN", "starting_structure": "a calculated one from the Alexandria database"}, "values": {"magnetic_order": "ferromagnetic", "kind_of_order_is_decided_in_this_method": false, "net_moment_μB_per_formula_unit": 0.56, "magnetisation_T": 0.025, "site_moments_μB": {"Ru2": 0.09}, "spin_polarisation_at_fermi_level_percent": 23, "list_of_orders": [{"order": "parallel spins", "energy_meV_per_magnetic_atom": -1.7}, {"order": "no moments", "energy_meV_per_magnetic_atom": 0}]}, "ground_state": {"method": "r²SCAN", "program": "dft", "energy_above_hull_meV_per_atom": 0}, "notes_on_the_results": {"notes": ["By their coarse meshes of k-points, the list's energies can be several meV off.", "The magnetic order is undecided, since the lowest states are too close to rank with confidence. One of them has a net moment of 0.9 μB per formula unit, and the values are for another. DFT often gives a metal weak moments that the real one lacks, so this one's may not be real.", "This is the lowest state found from eight collinear starts. The list's distances and energies, per magnetic atom, are from rougher runs with fewer k-points, on the structure relaxed from parallel spins. With the full k-points, and relaxed only where that promised a gain, the best other state lies 0.4 meV per magnetic atom higher. The atoms that count as magnetic here are 6/7 of the Ru."]}}